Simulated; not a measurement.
{"formula": "TbFe4Al9Si6", "space_group": "P4_2/nmc", "property": "relaxed structure and formation energy", "method": {"name": "r²SCAN", "program": "our DFT code", "known_error": "On compounds of trivalent lanthanides with 4f in the core in our tests, it missed measured volumes by 1.5% and five formation enthalpies by 0.1 eV per atom on average. Its competing phases and elements may have used any of our builds. Put on one zero, their energies agreed within 0.13 meV per atom in nine of ten, but about one magnetic run in fifty ended in another state."}, "notes": ["A learned potential took the relaxation's first steps, and DFT finished it. No distortion of lower symmetry was looked for, except any that an order of spins or orbitals brings, so the crystal may be unstable against one.", "The hull is built from a list of measured and predicted phases of these elements, in the same method. Most of those were relaxed by a learned potential and then loosely by DFT, which in a few left the potential's cell as it was.", "A label such as Fe1 counts that element's sites, in the structure's order.", "Our list of phases has no other structure of this formula, so none was compared.", "Tb is calculated as trivalent, with its 4f electrons held in the core, so their moment and levels are left out. Its PAW file is pslibrary's, regenerated with an added f projector that was set by agreement with VASP.", "Holding 4f in the core leaves false steps in formation energy from one lanthanide to the next. The energy above the hull mostly cancels these steps. r²SCAN puts the magnetic metals Cr, Fe and Co too low in energy beside many of their compounds, so one that has been made can seem unstable, most of all where that element is among its competing phases. In our tests, the formation energies of CoSb, Co₂P, Zr₂Co, HfCo₂, FeGe, FeSi and Cr₃Si lay about 0.1 to 0.2 eV per atom above measured ones, but those of Pt's alloys with Cr or Fe (CrPt₃, FePt, FePt₃ and Fe₃Pt) lay about as far below. A frozen 4f shell overstates the lanthanides' contraction."], "caution": "Some of these results are doubtful; see the notes after them.", "values": {"formation_energy_eV_per_atom": -0.294, "energy_above_hull_meV_per_atom": 0, "band_gap_eV": 0.0, "states_at_fermi_level_per_eV_per_atom": 0.05, "unenhanced_sommerfeld_coefficient_mJ_per_K2_per_mol_of_atoms": 0.11, "density_g_per_cm3": 4.73, "volume_Å3_per_atom": 13.94, "magnetic_order_without_4f_moments": "none", "dimensions_of_bonding": 3, "is_polar": false, "nearest_neighbours_Å": {"Fe–Si": 2.29, "Fe–Al": 2.42, "Tb–Al": 2.97}, "neighbours": {"Tb": "8 Al (2 at 2.97 and 6 at 3.07 Å), 6 Si (2 at 2.98, 2 at 3.03 and 2 at 3.15 Å) and 6 Fe (2 at 3.13 and 4 at 3.31 Å)", "Fe1": "4 Si (2 at 2.38 and 2 at 2.39 Å), 6 Al (4 at 2.58 and 2 at 2.82 Å) and 2 Tb at 3.31 Å", "Fe2": "2 Si at 2.29 Å, 7 Al at 2.42 to 2.52 Å and 1 Tb at 3.13 Å", "Al1": "2 Fe at 2.42 Å (163° apart), 6 Al (4 at 2.87 and 2 at 2.91 Å) and 2 Si at 2.90 Å", "Al2": "3 Fe (1 at 2.44 and 2 at 2.58 Å), 7 Si at 2.59 to 3.09 Å, 3 Al (2 at 2.62 and 1 at 3.13 Å) and 1 Tb at 3.07 Å", "Al3": "3 Fe (1 at 2.46 and 2 at 2.82 Å), 3 Si (1 at 2.64 and 2 at 2.68 Å), 4 Al (1 at 2.68, 2 at 2.70 and 1 at 2.91 Å) and 1 Tb at 2.97 Å", "Al4": "3 Fe (2 at 2.52 and 1 at 2.58 Å), 4 Si at 2.56 to 3.03 Å, 4 Al at 2.57 to 2.87 Å and 1 Tb at 3.07 Å", "Si1": "2 Fe at 2.38 Å, 1 Si at 2.55 Å, 7 Al (5 at 2.62 to 2.68 and 2 at 3.03 Å) and 1 Tb at 3.03 Å", "Si2": "2 Fe at 2.29 Å, 2 Si at 2.36 and 2.55 Å, 6 Al (2 at 2.62, 2 at 2.78 and 2 at 2.82 Å) and 1 Tb at 3.15 Å", "Si3": "2 Fe at 2.39 Å, 3 Si (2 at 2.54 and 1 at 2.70 Å), 6 Al at 2.56 to 3.09 Å and 1 Tb at 2.98 Å [distorted icosahedron]"}, "shortest_distances_of_other_pairs_Å": {"Fe–Fe": 3.82}, "lowest_mixture_of_other_formulas": [{"formula": "Fe3Al9Si", "space_group": "P6_3/mmc", "share_of_atoms": 0.578, "formation_energy_eV_per_atom": -0.227, "structure_is_by_analogy": true}, {"formula": "FeSi2", "space_group": "Cmce", "share_of_atoms": 0.2, "formation_energy_eV_per_atom": -0.284, "structure_is_from": "the Materials Project"}, {"formula": "TbAlSi", "space_group": "I4_1md", "share_of_atoms": 0.15, "formation_energy_eV_per_atom": -0.695, "structure_is_by_analogy": true}, {"formula": "Si", "share_of_atoms": 0.072}], "energy_above_that_mixture_meV_per_atom": -1}, "measured": ["Measured at 298 K: a = 8.718 Å and c = 15.171 Å (Sieve et al., Chemistry of Materials, 2008; COD 4001254). The relaxed volume is 3.3% smaller. In the measured cell, the relaxed fractional coordinates put every atom within 0.07 Å of its measured place.", "Measured: volume 14.41 Å³/atom (298 K, diffraction)."], "structure": {"origin_choice": 2, "cell": {"a": 8.598, "c": 15.078}, "sites": [["Tb", "4d", 0.25, 0.25, 0.1641], ["Fe", "8f", 0.0052, 0.9948, 0.25], ["Fe", "8g", 0.25, 0.028, 0.4995], ["Al", "4c", 0.75, 0.25, 0.5245], ["Al", "8g", 0.25, 0.0678, 0.3394], ["Al", "8g", 0.25, 0.5941, 0.6471], ["Al", "16h", 0.0048, 0.547, 0.4192], ["Si", "8g", 0.25, 0.0106, 0.8116], ["Si", "8g", 0.25, 0.1128, 0.9702], ["Si", "8g", 0.25, 0.5928, 0.1943]], "relaxed_in": "r²SCAN", "before_relaxation": {"source": "a measured one from the Crystallography Open Database", "space_group": "P4_2/nmc", "origin_choice": 2, "cell": {"a": 8.718, "c": 15.171}, "sites": [["Tb", "4d", 0.25, 0.25, 0.1642], ["Fe", "8f", 0.0006, 0.9994, 0.25], ["Fe", "8g", 0.25, 0.0232, 0.4996], ["Al", "4c", 0.75, 0.25, 0.5199], ["Al", "8g", 0.25, 0.0656, 0.3388], ["Al", "8g", 0.25, 0.5952, 0.6497], ["Al", "16h", 0.0019, 0.5447, 0.4187], ["Si", "8g", 0.25, 0.012, 0.8125], ["Si", "8g", 0.25, 0.1123, 0.9717], ["Si", "8g", 0.25, 0.594, 0.1923]]}}, "notes_on_the_results": {"notes": ["The states at the Fermi level are averaged over about 0.1 eV. Its bands overlap so little that this average may be what gives it most of them, so they and the Sommerfeld coefficient are only rough.", "The formation energy is relative to hcp Tb (taken without spin, though weak 5d moments would lower that metal by about 20 meV per atom in r²SCAN with 4f frozen), ferromagnetic bcc Fe, fcc Al and diamond Si.", "The relaxed crystal is itself among the listed phases, one from the Materials Project, and the Materials Project or the COD lists a sample in its space group.", "No lower state came from starting with parallel or opposed spins.", "It has no gap, as the valence and conduction bands overlap, by at least 0.07 eV.", "Its bands, in r²SCAN, touch or overlap only slightly, and that functional can close a real gap."]}, "run_times": {"relaxation_and_ground_state": ["The learned potential PET-OMat, first guess at the structure, which DFT may not use (80 atoms): 12 s on 4 vCPUs (AMD EPYC).", "Our DFT code, r²SCAN single point, 9 runs (80 atoms): from 18 s (36 k-points, light settings) to 4.1 min (36 k-points, spin-polarised, light settings) on 16 vCPUs, summing to 13 min.", "Our DFT code, r²SCAN relaxation, 3 runs (80 atoms, 36 k-points): from 61 s (6 steps) to 8.3 min (spin-polarised, 9 steps) on 16 vCPUs (Intel Xeon), summing to 17 min.", "Our DFT code, r²SCAN single point (80 atoms, 36 k-points, spin-polarised, light settings): 21 min on 16 vCPUs (Intel Xeon).", "Our DFT code, r²SCAN single point with band energies, 3 runs (80 atoms, 75 k-points): from 53 s (bands at 14 k-points) to 85 s (bands at 43 k-points) on 16 vCPUs (Intel Xeon), summing to 3.2 min.", "Together these used 14 vCPU-hours."]}}